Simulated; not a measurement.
{"formula": "YB12", "space_group": "Fm-3m", "property": "optical response and colour of a metal", "method": {"name": "r²SCAN", "program": "dft", "known_error": "In our tests on 21 metals, its reflectance near 633 nm missed the measured one by 4 percentage points in the median, but by 19 to 28 in copper, TiN and AuAl₂, and in an earlier test by 38 in VN."}, "notes": ["The spectrum is that of independent particles, without local fields or spin–orbit coupling. The free electrons' damping isn't calculated, but taken as 0.1 eV. The transitions between bands are smeared by 0.1 eV, and their lifetimes, which would smooth peaks and dips, are left out.", "A reflectance is a flat surface's at normal incidence, and the colour is that of its mirror reflection in daylight. They and ε are means over polarisations. The film is free-standing and has that mean ε, and the sunlight is AM1.5G. The sphere is far smaller than the wavelength, and a value for a range is a mean over photon energy.", "The lowest plasmon is taken as the first energy at which ε₁ rises through zero with an ε₂ under 2, or under 5 if that zero is sharp. The strongest peak of energy loss can lie far higher."], "values": {"unscreened_plasma_energy_of_free_electrons_eV": 5.36, "lowest_plasmon_eV": 1.55, "interband_onset_eV": null, "width_of_clear_window_above_plasmon_eV": 0.0, "reflectance_percent": {"450 nm": 37, "550 nm": 33, "633 nm": 29, "650 nm": 27}, "permittivity_at_633_nm": {"ε1": 8.4, "ε2": 5.3}, "interband_ε2": {"0.5 eV": 6.4, "0.75 eV": 6.5, "1 eV": 5.7, "1.25 eV": 2.3, "1.5 eV": 1.2, "2 eV": 5.5, "3 eV": 9.3, "5 eV": 7.5}, "colour_CIELAB": {"L*": 64, "a*": -2, "b*": -5, "C*": 5}, "sunlight_absorbed_by_an_opaque_piece_percent": 52, "daylight_through_a_10_nm_film_percent": 46, "absorption_of_a_small_sphere_in_water_um2_per_um3": {"400 to 700 nm": 11, "700 to 1350 nm": 17}, "mean_interband_ε2_from_800_to_2500_nm": 4.4}, "structure": {"cell": {"a": 7.49}, "sites": [["Y", "4a", 0, 0, 0], ["B", "48i", 0.5, 0.1689, 0.1689]], "relaxed_in": "r²SCAN", "starting_structure": "a measured one from the Crystallography Open Database"}, "ground_state": {"method": "r²SCAN", "program": "dft", "energy_above_hull_meV_per_atom": 0, "magnetic_order": "none"}, "notes_on_the_results": {"notes": ["With the transitions between bands, the lowest plasmon lies at 1.55 eV, where the mean ε₁ rises through zero and ε₂, with the free electrons' part, is 1.8.", "Up to 8 eV, the mean ε₂ of the transitions between bands has local peaks of 13 at 3.9 eV, 9.0 at 5.2 eV and 8.8 at 6.9 eV. It is already over 1 at 0.3 eV, the lowest energy that is looked at, so no onset is given. It is over 1 at the plasmon, so no clear window, in which it would stay under 1, opens there.", "Between 0.5 and 5 eV, a small sphere of it in water absorbs with its most prominent peak at 1.43 eV, where its cross-section for each volume is 61 μm² per μm³ and ε is −3.1 + 2.4i. The sphere's plasmon needs ε₁ near −3.5 and a small ε₂."]}, "run_times": {"this_property": ["r²SCAN single point with independent-particle optics (13 atoms, 8×8×8 k-mesh, 44 empty bands): 84 s on 4 vCPUs (AMD EPYC)."]}}